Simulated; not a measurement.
{"formula": "V2Ni3Si", "space_group": "R-3m", "property": "magnetic ground state among collinear orders", "method": {"name": "r²SCAN", "program": "dft", "known_error": "On metals of V to Ni other than oxides and halides in our tests, it told rightly whether a magnet has a net moment or is an antiferromagnet in 82 of 96, made strong magnets' net moments 14% too large on average, and gave moments to 13 of 22 that have no magnetic order. Its competing phases and elements may have used any of our builds. Put on one zero, their energies agreed within 0.13 meV per atom in nine of ten, but about one magnetic run in fifty ended in another state."}, "notes": ["The moments are spins alone, and a site's is that within a sphere whose radius is about 0.4 of its atom's shortest bond.", "Plain r²SCAN's moments in the antiferromagnetic metals that we tested were about right where the measured ones are large, but 1 to 2 μB too high where those are about 2 μB or less. Plain r²SCAN also gives moments, small or large, to many metals that have no magnetic order.", "r²SCAN's large moments on V made several metals' volumes over 5% too large in our tests."], "caution": "Some of these results are doubtful; see the notes after them.", "values": {"magnetic_order": "antiferromagnetic", "kind_of_order_is_decided_in_this_method": true, "net_moment_μB_per_formula_unit": 0.0, "site_moments_μB": {"V": [1.59, -1.59], "Ni": [0.17, -0.17]}, "list_of_orders": [{"order": "the ground state's order (spins opposed in none of the V–V pairs at 2.71 Å and all at 2.88 Å)", "energy_meV_per_magnetic_atom": -9.4}, {"order": "parallel spins (1.2 μB on V)", "energy_meV_per_magnetic_atom": 0}, {"order": "spins opposed in none of the V–V pairs at 2.71 Å and 2/3 at 2.88 Å", "energy_meV_per_magnetic_atom": 34}, {"order": "spins opposed in none of the V–V pairs at 2.71 Å and 1/3 at 2.88 Å", "energy_meV_per_magnetic_atom": 41}, {"order": "spins opposed in all of the V–V pairs at 2.71 Å and none at 2.88 Å", "energy_meV_per_magnetic_atom": 66}]}, "structure": {"cell": {"a": 4.692, "c": 11.091}, "sites": [["V", "6c", 0, 0, 0.3772], ["Ni", "9d", 0.5, 0, 0.5], ["Si", "3a", 0, 0, 0]], "relaxed_in": "r²SCAN", "starting_structure": "a calculated one from the Alexandria database"}, "ground_state": {"method": "r²SCAN", "program": "dft", "energy_above_hull_meV_per_atom": 0}, "notes_on_the_results": {"notes": ["By their coarse meshes of k-points, the list's energies can be several meV off.", "Spins are parallel out to 2.72 Å, and opposed in all of the V–V pairs at 2.88 Å. The spins form (001) layers 1.0 to 2.7 Å apart, two up and two down.", "This is the lowest state found from ten collinear starts. The list's distances and energies, per V, are from rougher runs with fewer k-points, on the structure relaxed from parallel spins. With the two compared states relaxed and with the full k-points, this state lies 11.7 meV per V below parallel spins. The list leaves out further states, from +89 up."]}}